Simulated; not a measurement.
{"formula": "TaW", "space_group": "P2_1/m", "property": "plasma frequency and Fermi velocity", "method": {"name": "r²SCAN", "program": "The DFT code and BoltzTraP2 26.3.1", "known_error": "In our tests on 28 metals, its plasma frequencies missed the measured ones by 13% in the median and were mostly too high, most of all in the magnets Fe and FeSn, at 1.7 and 2.6 times the measured."}, "notes": ["BoltzTraP2 interpolated the bands from 860 irreducible k-points. The sums over the Fermi surface are at 300 K, without spin–orbit coupling. The plasma frequency is Drude's, unscreened. All electrons are taken to have one mean free path λ, which isn't calculated. Correlations that make electrons heavier are left out."], "structure": {"cell": {"a": 2.82, "b": 4.554, "c": 5.325, "beta": 100.76}, "sites": [["Ta", "2e", 0.1326, 0.25, 0.373], ["W", "2e", 0.6193, 0.25, 0.8777]], "relaxed_in": "r²SCAN", "starting_structure": "a calculated one from the Alexandria database"}, "values": {"plasma_frequency_eV": 7.19, "rms_fermi_velocity_1e5_m_per_s": 6.58, "resistivity_times_mean_free_path_1e-16_ohm_m2": 7.07, "lowest_plasma_frequency_eV": 6.8, "highest_plasma_frequency_eV": 7.74, "resistivity_times_mean_free_path_along_best_axis_1e-16_ohm_m2": 6.08, "resistivity_times_mean_free_path_along_worst_axis_1e-16_ohm_m2": 8.09}, "ground_state": {"method": "r²SCAN", "program": "dft", "energy_above_hull_meV_per_atom": 40, "magnetic_order": "none"}, "notes_on_the_results": {"notes": ["The plasma frequency is 7.74 eV at 18° from c, 7.00 at 18° from the normal to the bc plane and 6.80 along b, with a root mean square of 7.19. On their own k-mesh, these sums have 0.77 states per eV and atom at the Fermi level.", "The resistivity times λ is 6.08 × 10⁻¹⁶ Ω m² at 19° from c, 7.36 at 19° from the normal to the bc plane and 8.09 along b, with a harmonic mean of 7.07.", "The remaining notes are on the crystal's structure and ground state.", "The crystal lies 40 meV per atom above another structure of this formula, one from OQMD in space group Imma."]}, "run_times": {"this_property": ["r²SCAN single point with band energies, 2 runs (4 atoms, 660 k-points): 17 s (bands at 320 k-points) and 18 s (bands at 309 k-points) on 4 vCPUs (AMD EPYC).", "r²SCAN single point with band energies (4 atoms, 660 k-points, bands at 860 k-points): 11 s on 16 vCPUs (AMD EPYC).", "BoltzTraP2, band interpolation and Boltzmann transport, 2 runs (4 atoms, 6 bands): 9 s (309 irreducible k-points) and 13 s (860 irreducible k-points) on 4 vCPUs (AMD EPYC).", "Together these used 6.7 vCPU-minutes."]}}